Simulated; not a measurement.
{"fragment": "OOH", "formula": "HO2", "covered_by": "(Cp)*, 3 in the cell, or 1.9 a nm²", "abbreviations": {"Cp": "cyclopentadienyl, C5H5"}, "face": "Ru(0001)", "about": "Part of a network of reactions for the thermal atomic layer deposition of Ru on itself. The slab was cut from the crystal at rev-vdW-DF2's lattice (a = 2.711, c = 4.276 Å), and is 6.4 Å thick, with its lowest 50% of atoms held. In rev-vdW-DF2's tests of this slab with Cl, CO and an adatom, a finer k-mesh than the energies' moved an energy of adsorption by up to 0.01 eV (0.5%), a wider cell (where the site was the same) by 0.01 eV (0.6%), and more held layers by 0.07 eV (3.3%), where the percentages are of those energies' mean size.", "method": "Plane-wave PAW DFT in our DFT code. rev-vdW-DF2 made the structures and vibrations, from starts that learned potentials proposed, and r²SCAN+rVV10, optB88-vdW and RPBE are single points on those structures. optB88-vdW is close kin to rev-vdW-DF2, so their agreement shows little. RPBE has no dispersion, so it binds large fragments too weakly, to the slab and to each other. A star marks what is adsorbed. Energies are electronic, with no zero-point energy unless they say so. PET-MAD ran with D3 dispersion. The slab is Ru100, with its lowest 50 atoms held, in a cell of 1.59 nm² by 22.5 Å, with a dipole correction. Its k-mesh is 2×2 shifted for structures and 3×3 shifted for energies, which are extrapolated from a Gaussian smearing of 0.2 eV. Each energy had a search for lower electronic states. rev-vdW-DF2's also tested for a magnet, and the other methods have spin only where it found one. In a bond or a structure the slab's atoms are marked (s) and the layer's (l), and z is from the slab's highest atom under the layer alone. Atoms count as bonded within 1.22 times the sum of their covalent radii plus 0.1 Å, and hollows of different stacking aren't told apart. The layer's copies are spectators, and whatever the equation names is added to them. Every structure has that same count, which stay whole on the slab but are arranged anew, and its energy is taken against the layer alone, as its own search arranged it, which needn't be the lowest way. What is added can squeeze the spectators into the rest of a small cell, which can cost more than on a wide face at this coverage. Only a metal atom that is added, bare or in a complex, may bond to spectators, and not if one of its ligands is their like. Any other bond to one counts as another species, and so as another step. Whether such a layer would form, or last at a process's temperature, isn't tested here.", "the_layer_alone_in_rev-vdW-DF2": {"copies_by_their_bonds": {"C to 1 Ru (×5)": 3}}, "known_errors": ["Against 9 binding energies of H, O and small molecules on Ru, Rh and Ir, derived from measurements, the mean absolute error was 0.33 eV (29% of the mean size) in rev-vdW-DF2, 0.49 (43%) in r²SCAN+rVV10, 0.33 (29%) in optB88-vdW and 0.29 (25%) in RPBE. In rev-vdW-DF2, all of them were too strong. RPBE's error is mostly that of NH₃ and two alkanes, which it binds too weakly or not at all. In rev-vdW-DF2, 7 differences between them of over 0.2 eV (0.61 on average) were 25% off, and 100% had the right sign. So rev-vdW-DF2 missed our pass mark (0.2 eV and 25%, with differences under 50% off and 85% right in sign). Trends between faces are barely tested. No measured case had a halogen, a precursor or a large ligand, or was on Mo or a compound.", "That check is of clean faces. Among spectators only two values were checked, water's binding among O on Ru and CO's barrier to burning among O on Rh (with 0.44 of a layer, against the measured 0.5), and the mean absolute error was 0.18 eV (20% of the mean size) in rev-vdW-DF2, 0.33 (37%) in r²SCAN+rVV10, 0.18 (21%) in optB88-vdW and 0.27 (30%) in RPBE. These are too few for a pass.", "A lower arrangement may exist. A fragment that is no step's reactant has seldom had such a start.", "Of 161 random states and tops on covered faces, a search twice as long from another seed found one lower by over 0.1 eV for 29 (18%), by 1.12 eV at most, and only a higher one for 25. It found one for 1 of the 2 that had none.", "In 14 random cases with no spin in the narrower cells, VASP's r²SCAN+rVV10 gave the saddles' heights over their two ends within 0.008 eV of this program's on average (1.0% of their mean size), and 0.04 eV at worst."], "search": "The learned potential PET-MAD relaxed 69 starts, and then 48 changes to the lowest. Some were set aside, as it broke up (64 starts); a spectator broke up (2 starts); it bonded to a spectator (2 starts). Another learned potential relaxed the lowest again. DFT relaxed 4 of the proposed structures.", "outcome": "No minimum was found in which it and the layer both stay whole, with no bond between them that would count as another species. In rev-vdW-DF2 the lowest of the starts that broke gave OH* + O*.", "run_times": ["a search for a fragment's layers with the learned potential PET-MAD (180 atoms): 3,117 s on 16 vCPUs (AMD EPYC).", "anneals by molecular dynamics, and relaxations with a learned potential, and not DFT (130 atoms): 112 s on one shared H100.", "relaxations with a learned potential, and not DFT, 2 runs (130 to 133 atoms): 1 to 2 s each on one shared H100.", "rev-vdW-DF2 relaxation of a slab in our DFT code, 8 runs (130 to 133 atoms): 353 to 2,735 s each on 16 vCPUs (AMD EPYC, Intel Xeon).", "rev-vdW-DF2 single point on a slab in our DFT code, with a search for lower electronic states, 3 runs (130 atoms): 76 to 1,208 s each on 16 vCPUs (AMD EPYC).", "a search for a fragment's poses with the learned potential PET-MAD (103 atoms): 250 s on 16 vCPUs (Intel Xeon).", "a search for a fragment's poses among spectators with the learned potential PET-MAD (133 atoms): 1,778 s on 16 vCPUs (Intel Xeon).", "r²SCAN+rVV10 single point on a slab in our DFT code, with a search for lower electronic states (130 atoms): 433 s on 16 vCPUs (AMD EPYC).", "optB88-vdW single point on a slab in our DFT code, with a search for lower electronic states (130 atoms): 132 s on 16 vCPUs (AMD EPYC).", "RPBE single point on a slab in our DFT code, with a search for lower electronic states (130 atoms): 126 s on 16 vCPUs (AMD EPYC)."]}